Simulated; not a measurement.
{"formula": "Rb2SrUTe4", "space_group": "P2/m", "property": "effective masses", "method": {"name": "r²SCAN+rVV10 without spin–orbit coupling or phonons, as the bare bands' conductivity masses, averaged over each edge's carriers at 300 K", "program": "The DFT code and BoltzTraP2 26.3.1"}, "notes": ["A carrier's mass is the harmonic mean over directions.", "The distance to the next band is the least at one k-point, among the states within 0.1 eV of the edge.", "A density-of-states mass is that of one band with both spins which would hold as many carriers.", "The moments are held in their order, which a real crystal may have lost at 300 K. Another order, even of nearly the same energy, can halve or double a heavy mass.", "In reality an actinide's 5f bands are much changed by spin–orbit coupling and by correlation, which are left out, so the figures for any edge that is made of them are only a rough guide.", "Coordinates of k are in the reciprocal axes of the conventional cell.", "The remaining notes are on the crystal's structure and ground state.", "A partly filled 5f shell has several states in r²SCAN, and a calculation can end in one that is up to 0.1 eV per atom above the lowest, with another gap and another ranking of the magnetic orders.", "The ground state's moments on uranium are the spins alone, without the orbital moments that spin–orbit coupling brings. The real moments on uranium, and their order, may be quite different, or they may vanish.", "With spin–orbit coupling a gap in r²SCAN+rVV10 is usually too narrow, so it needn't be nearer the real one than the gap without.", "r²SCAN+rVV10 can choose the wrong magnetic order, or give one to a crystal that really has none."], "caution": "Some of these results are doubtful; see the notes after them.", "structure": {"cell": {"a": 8.087, "b": 4.673, "c": 8.795, "beta": 107.55}, "sites": [["Rb", "1a", 0, 0, 0], ["Rb", "1e", 0.5, 0.5, 0], ["Sr", "1f", 0, 0.5, 0.5], ["U", "1g", 0.5, 0, 0.5], ["Te", "2m", 0.2598, 0, 0.7077], ["Te", "2n", 0.2817, 0.5, 0.2961]], "relaxed_in": "r²SCAN+rVV10", "starting_structure": "a calculated one from the Alexandria database"}, "values": {"electron_mass_mₑ": 3.4, "electron_masses_by_direction_mₑ": {"along b": 1.7, "at 7° from a": 4.1, "at 7° from the normal to the ab plane": 24}, "electron_density_of_states_mass_mₑ": 3.1, "effective_density_of_conduction_states_at_300_K_per_cm3": 1.3e+20, "conduction_bottom_at": "zone-boundary point k = (0, 0.5, 0)", "distance_to_the_next_conduction_band_of_its_spin_eV": 0.27, "distance_to_the_conduction_bottom_of_the_other_spin_eV": 1.11, "hole_mass_mₑ": 1.1, "hole_masses_by_direction_mₑ": {"along b": 0.4, "at 6° from the normal to the bc plane": 4.7, "at 6° from c": 14}, "hole_density_of_states_mass_mₑ": 1.2, "effective_density_of_valence_states_at_300_K_per_cm3": 3.4e+19, "valence_top_at": "Γ", "distance_to_the_next_valence_band_of_its_spin_eV": 0.37, "distance_to_the_valence_top_of_the_other_spin_eV": 0.56}, "ground_state": {"method": "r²SCAN+rVV10", "program": "dft", "energy_above_hull_meV_per_atom": 1, "magnetic_order": "ferromagnetic"}, "notes_on_the_results": {"notes": ["Spin–orbit coupling, which is left out, takes much of r²SCAN+rVV10's gap, so the real masses may be far from these, and even several times lighter.", "The gap of these bands, 0.36 eV, is well under HSE06's, 1.56, so their edges may be other states than the real ones, or have other shapes.", "The remaining notes are on the crystal's structure and ground state.", "In r²SCAN+rVV10, a gap as narrow as this crystal's is often half the real one, or less."], "on_the_method": {"known_error": "We have no test on magnets or on bands as narrow as its electrons', whose masses depend strongly on the functional, and whose real carriers often hop as small polarons."}}, "run_times": {"this_property": ["r²SCAN+rVV10 single point with band energies, 6 runs (8 atoms, 288 k-points, spin-polarised): from 29 s (bands at 288 k-points) to 63 s (bands at 257 k-points) on 16 vCPUs, summing to 3.8 min.", "BoltzTraP2, band interpolation and Boltzmann transport (8 atoms, 5 bands, 812 irreducible k-points): 28 s on 4 vCPUs (AMD EPYC).", "Together these used 63 vCPU-minutes."]}}